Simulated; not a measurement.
{"formula": "CuInTe2", "space_group": "I-42d", "property": "point defect", "of": {"defect": "In vacancy"}, "method": {"name": "HSE06 supercell at one k-point, with the atoms held where r²SCAN+rVV10 left them after a search in PBEsol, and corrected for its size", "program": "VASP 6.6.1, with our DFT code for the band gap and the permittivities, our DFT code for the step to the valence-band top, and pydefect 0.10.1 for the correction", "known_error": "This sort of defect wasn't checked systematically, but donors' levels deeper than 0.1 eV were 0.3 eV from measured ones on average, and anion vacancies' 0.5 eV. Any check of this hybrid's levels against measurement, here or in the notes, used r²SCAN's step from the supercell's highest filled level to the valence-band top. None was repeated with the hybrid's own step, which is used here. That step is calculated in our DFT code, and is taken to be the same in VASP."}, "notes": ["At a charge of −1 or above, the vacancy's holes can bond the anions around it in many ways. So further starting structures brought those anions together, or moved one towards the empty site. The most promising new structures, if any, were also relaxed in r²SCAN+rVV10, and count where it finds them clearly lower. A still lower one isn't ruled out.", "Each charge's spin was chosen at a k-point that splits degenerate levels, and in PBEsol unless another came close there, so a higher one may be the true one.", "The remaining notes are on the crystal's structure and ground state.", "The ground state's two gaps alone don't show whether spin–orbit coupling has inverted the bands.", "r²SCAN+rVV10 puts Cu's and Ag's filled d levels too high, so such a compound's gap is typically 0.6 to 1.1 eV too narrow, and can close.", "With spin–orbit coupling a gap in r²SCAN+rVV10 is usually too narrow, unless the bands are inverted, so it needn't be nearer the real one than the gap without."], "caution": "Some of these results are doubtful; see the notes after them.", "values": {"host_band_gap_eV": 1.02, "stable_charges": [0, -1, -2, -3], "further_charges_may_be_stable": true, "transition_levels": [{"charges": "0/-1", "above_valence_band_eV": null, "below_conduction_band_eV": null}, {"charges": "-1/-2", "above_valence_band_eV": null, "below_conduction_band_eV": null}, {"charges": "-2/-3", "above_valence_band_eV": 0.67, "below_conduction_band_eV": 0.36}]}, "structure": {"cell": {"a": 6.197, "c": 12.416}, "sites": [["Cu", "4a", 0, 0, 0], ["In", "4b", 0, 0, 0.5], ["Te", "8d", 0.2157, 0.25, 0.125]], "relaxed_in": "r²SCAN+rVV10", "starting_structure": "a measured one from the Crystallography Open Database"}, "ground_state": {"method": "r²SCAN+rVV10", "program": "our DFT code", "energy_above_hull_meV_per_atom": 0, "magnetic_order": "none"}, "notes_on_the_results": {"notes": ["Charges from +1 to −3 were calculated, in a supercell of 48 atoms whose images lie 11.6 Å apart. There, at one mean-value k-point, away from Γ, VASP relaxed 25 defect structures with PBEsol, and then, with r²SCAN+rVV10, the best at each charge that the defect held. A relaxation stops, often at its first step in the second functional, once it is predicted to gain under 4 meV more in the first or 8 meV in the second, and that gain is counted. One that runs out of steps may have up to 50 meV left. The size correction (after Kumagai and Oba) uses a static permittivity of 12.0 to 12.4 by axis, from our DFT code's perturbation theory with r²SCAN. That functional gives this crystal a direct gap of only 0.48 eV, so the permittivity is a rough one, from a coarse k-mesh that avoids the points of high symmetry.", "VASP then ran HSE06 on six of the defect's structures and on the perfect cell, with the atoms held. Those are the states that were stable in r²SCAN or might become so, and the hybrid hasn't tested any other charge. The valence-band top is the perfect cell's highest level, moved by HSE06's own step from its k-point to the true top, and the gap of 1.0 eV is HSE06's by our DFT code. These values leave out spin–orbit coupling, which narrows the ground state's gap by 0.18 eV. The step from the perfect cell's highest filled level to the valence-band top is 0.42 eV, by two HSE06 runs in our DFT code on r²SCAN+rVV10's structures: the perfect supercell at its one k-point, and the crystal's own cell on a k-mesh. Having only one k-point shifts that level, usually downwards through the exact exchange, and counting the step from it cancels that error.", "A carrier is widely spread in the hybrid. In so small a cell its exchange with itself and the size correction then make its level too deep, so that isn't settled. In our tests such acceptors came out 0.15 to 0.35 eV deeper than measured.", "As the Fermi level rises through the gap, the defect's charge goes from 0 to −1, then −2, then −3. (0/−1) isn't settled: at a charge of 0, a further hole may well be held like the one before it, but this method can't show by how much. (−2/−3) lies 0.67 eV above the valence-band top and 0.36 eV below the conduction-band bottom. It isn't known whether the defect can turn positive.", "At a charge of −3, its 4 nearest Te (at first 2.81 Å away) move about 0.3 Å inwards. At a charge of −2, with one unpaired electron and 37% of the atoms' spin on two Te, its 4 nearest Te (at first 2.81 Å away) move about 0.3 Å inwards. At a charge of −1, with two unpaired electrons and 43% of the atoms' spin on four Te, its 4 nearest Te (at first 2.81 Å away) move about 0.25 Å inwards.", "At a charge of −1 a carrier has a wide orbital, which in so small a cell gains up to 0.09 eV too much by exchange with itself, so it may be bound that much less.", "These further numbers aren't settled. By HSE06's own states, at +1, 0, −1, −2 and −3, (0/−1) lies 0.04 eV inside the valence band. The energy of so spread a hole depends on the cell. At its one k-point, the perfect crystal's highest filled level lies 0.42 eV below the valence-band top, and the hole gains up to 0.09 eV by exchange with itself.", "The study in r²SCAN has these doubts, which the hybrid hasn't tested. With the Fermi level at the conduction-band bottom, Cu on In's site and a distant vacancy of Cu together cost 1.1 eV less, so there this vacancy may turn into such a pair.", "Separate calculations, on this crystal or similar ones, suggest that, at a charge of 0, −1, −2 or −3, the vacancy may have a lower structure than this search found, in which an atom of another element has left its own site for the empty one. So the values that this is estimated to change most aren't given, and others may be off by some tenths of an eV. The other values and notes are for the structures that were found, which may persist behind a barrier that wasn't calculated."]}, "run_times": {"this_property": ["Our DFT code, r²SCAN single point, 2 runs (8 atoms): 7 s (36 k-points) and 10 s (144 k-points) on 4 vCPUs (AMD EPYC).", "Our DFT code, r²SCAN single point with band energies, 3 runs (8 atoms): from 9 s (75 k-points, bands at 4 k-points) to 18 s (5×5×5 k-mesh, bands at 61 k-points) on 4 vCPUs (AMD EPYC), summing to 38 s.", "Our DFT code, HSE06 single point with band energies (8 atoms, 75 k-points, bands at 1 k-point): 62 s on 16 vCPUs (AMD EPYC).", "Our DFT code, r²SCAN DFPT permittivity and Born charges with their ground state (8 atoms, 32 k-points): 6.4 min on 4 vCPUs (AMD EPYC).", "Our DFT code, r²SCAN DFPT Γ-point phonons with their ground state (8 atoms, 32 k-points): 18 min on 4 vCPUs (AMD EPYC).", "pydefect, finite-size charge corrections, 33 runs: 2 to 3 s each on 4 vCPUs, summing to 68 s.", "Our DFT code, HSE06 single point of the perfect supercell for the step to the valence-band top (48 atoms, 1 k-point): 17 s on 16 vCPUs (Intel Xeon).", "Our DFT code, HSE06 single point with band edges for the step to the valence-band top (8 atoms, 100 k-points): 18 s on 16 vCPUs (Intel Xeon).", "Its runs, timed or not, include those on the perfect crystal, and the semilocal search for the defect's structures."]}}